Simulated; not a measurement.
{"formula": "NiV2Se4S2", "space_group": "C2/m", "property": "electric field gradients and quadrupole couplings", "method": {"name": "r²SCAN+rVV10", "program": "our DFT code", "known_error": "In our tests on 74 crystals, 83 quadrupole couplings of various elements lay typically 10% from the measured ones, and within 25% four times in five, though small ones can be far off."}, "notes": ["The gradients are for atoms at rest. Vzz is the tensor's principal value of largest size. A coupling is the size of eQVzz/h, for the isotope's tabulated quadrupole moment Q (Stone, IAEA, INDC(NDS)-0833, 2021). A site's number counts its element's sites in the structure's order.", "The gradient at Ni is less sure than the known error says. In our repeats of gradients over 0.3 × 10²¹ V/m² that passed our other checks, our DFT code's and VASP's sizes differed by over a quarter at 17 of 48 sites of Ni and 12 of 44 of Ir, against 4% of all others."], "caution": "Some of these results are doubtful; see the notes after them.", "structure": {"cell": {"a": 12.173, "b": 3.167, "c": 9.742, "beta": 116.1}, "sites": [["Ni", "2a", 0, 0, 0], ["V", "4i", 0.3302, 0, 0.7183], ["Se", "4i", -0.0016, 0, 0.2358], ["Se", "4i", 0.3351, 0, 0.4525], ["S", "4i", 0.1978, 0, 0.1218]], "relaxed_in": "r²SCAN+rVV10", "starting_structure": "a calculated one from the Open Quantum Materials Database"}, "values": {"sites": {"Ni": {"Vzz_1e21_V_per_m2": -7.32, "asymmetry": 0.32, "isotope": "61Ni", "quadrupole_coupling_size_MHz": 28.7, "highest_NQR_line_MHz": 14.6}, "V": {"Vzz_1e21_V_per_m2": 2.33, "asymmetry": 0.51, "Vzz_axis": "at 89° to its shortest bond (to S)", "isotope": "51V", "quadrupole_coupling_size_MHz": 2.93, "highest_NQR_line_MHz": 0.61}, "Se1": {"Vzz_1e21_V_per_m2": -14.7, "asymmetry": 0.03}, "Se2": {"Vzz_1e21_V_per_m2": -6.58, "asymmetry": 0.2}, "S": {"Vzz_1e21_V_per_m2": 4.34, "asymmetry": 0.48, "isotope": "33S", "quadrupole_coupling_size_MHz": 7.28, "highest_NQR_line_MHz": 3.77}}}, "ground_state": {"method": "r²SCAN+rVV10", "program": "our DFT code", "energy_above_hull_meV_per_atom": 96, "magnetic_order": "none"}, "notes_on_the_results": {"notes": ["By Löwdin's projections, V's d orbitals hold 3.85 electrons, and dxy + dx²−y² − (dxz + dyz)/2 − dz² is +0.06, with z along the axis of Vzz. These counts move charge from anions to cations, so they compare only between sites with like neighbours, and to about 0.03 electron. A positive imbalance makes Vzz more positive, but uneven p orbitals, which aren't counted, often outweigh it.", "At Ni, Se1, Se2 and S, a coarser mesh of k-points may change the gradient by up to a quarter, or by 0.04 × 10²¹ V/m² where it is small."]}, "run_times": {"this_property": ["Our DFT code, r²SCAN+rVV10 single point with electric field gradients, 2 runs (9 atoms): 22 s (1,200 k-points) and 39 s (2,541 k-points) on 16 vCPUs (AMD EPYC).", "Our DFT code, r²SCAN+rVV10 single point (9 atoms, 576 k-points): 20 s on 16 vCPUs (AMD EPYC).", "Together these used 22 vCPU-minutes."]}}